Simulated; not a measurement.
{"series": "Films of Cu2TiAl (Heusler) with diffuse faces", "what_changes": "the face and the current's direction", "about": "These values are gathered from the members' own records, and the series may have further members that aren't given here. A pair of members is compared in the methods that have both. The methods disagree on it if two put it in opposite orders, each by more than any stated margin, and it's otherwise too close to tell if one is within that margin. Signs are counted likewise. A percentage is null where the mean size is within the margin. Agreement between methods doesn't show that they're right.", "quantities": [{"quantity": "the resistivity at 10 nm and 295 K, in µΩ cm", "methods_and_checks": ["Plane-wave PAW DFT, on perfect crystals, each at its functional's own 0 K lattice. Each film or square line is a flawless single crystal at 295 K, with the bulk's bands, and with walls that are assumed to scatter every electron diffusely. Grain boundaries, liners, surface states and confinement are left out, so the narrowest widths only show that model's limit. It's solved in the relaxation-time approximation, in which each state takes the transport time of the nearest patch of the Fermi surface in the bulk's full Boltzmann solution for scattering by phonons. A mean is over 192 evenly spread orientations, as for long grains in series. This model passed its lab check on elemental metals' films. With diffuse faces the main method differed from 16 measured rises in resistivity of thin single-crystal films, of 6 elemental metals and nearly all from one laboratory, by 39% on average (12 too low), where our limit for passing is 50%, and gave about half of the one magnet's. It differed from 12 less certain values by a factor of 1.5 on average. An earlier study of this model missed a stricter limit on more films. Lines are unchecked. No compound has a firm check. The indices count a conventional cell whose a, b and c are 5.98, 5.98 and 5.98 Å."], "members": [{"member": "(001), with the current along [110]", "r²SCAN": 19.7, "PBEsol": 20.5, "RPBE": 21.2}, {"member": "(001), with the current at right angles to [110]", "r²SCAN": 19.7, "PBEsol": 20.5, "RPBE": 21.2}, {"member": "(110), with the current along [1-10]", "r²SCAN": 21.9, "PBEsol": 22.6, "RPBE": 23.5}, {"member": "(110), with the current at right angles to [1-10]", "r²SCAN": 19.3, "PBEsol": 20.1, "RPBE": 20.8}, {"member": "(111), with the current along [10-1]", "r²SCAN": 22.0, "PBEsol": 22.6, "RPBE": 23.5}, {"member": "(111), with the current at right angles to [10-1]", "r²SCAN": 22.0, "PBEsol": 22.6, "RPBE": 23.5}], "agreement": {"margin": 0.2, "all methods": {"on_each_member's_sign": {"agree": 6, "disagree": 0}, "on_each_pair's_order": {"agree": 11, "disagree": 0, "too_close_to_tell": 4}}, "PBEsol against r²SCAN": {"on_each_member's_sign": {"agree": 6, "disagree": 0}, "on_each_pair's_order": {"agree": 11, "disagree": 0, "too_close_to_tell": 4}, "mean_difference": 0.717, "mean_absolute_difference_as_percent_of_the_mean_size": 3.5, "mean_absolute_difference_in_changes_between_members_as_percent_of_their_mean_size": 7.5}, "RPBE against r²SCAN": {"on_each_member's_sign": {"agree": 6, "disagree": 0}, "on_each_pair's_order": {"agree": 11, "disagree": 0, "too_close_to_tell": 4}, "mean_difference": 1.52, "mean_absolute_difference_as_percent_of_the_mean_size": 7.3, "mean_absolute_difference_in_changes_between_members_as_percent_of_their_mean_size": 2.2}}}]}